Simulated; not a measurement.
{"formula": "ZnBr2", "space_group": "I4_1/acd", "property": "dielectric response", "method": {"name": "r²SCAN perturbation theory for the field, and r²SCAN+rVV10 finite displacements for the vibrations, at 0 K", "program": "dft", "known_error": "In our tests against measurements, in r²SCAN, electronic permittivities of main-group and closed-shell compounds were typically 4% too high (65 crystals), and static ones under 20 were 4% off (85, mostly measured at room temperature)."}, "notes": ["The indices and the reflectance, at normal incidence, hold well below the gap and above the vibrations, and the polarisability is by Clausius and Mossotti's relation. A single permittivity is a mean over directions, and the single index and the reflectance follow from the mean electronic permittivity. The principal indices are listed lowest first, and the birefringence is their spread.", "Tensors have x along a and y in the plane of a and b, and a Born tensor is that of the atom at its site's listed position, with a row for each direction of the field. An element's sites are numbered in the structure's order.", "The listed frequencies are harmonic, at Γ and transverse, with each degenerate set given once. Stability away from Γ wasn't calculated.", "The remaining notes are on the crystal's structure and ground state.", "The gap of a halide in r²SCAN+rVV10 is typically 25 to 35% too narrow, by our tests."], "values": {"static_permittivity": 5.11, "electronic_permittivity": 3.43, "ionic_permittivity": 1.68, "refractive_index": 1.85, "principal_refractive_indices": [1.846, 1.846, 1.866], "birefringence": 0.019, "reflectance_below_the_gap": 0.089, "electronic_polarisability_Å3_per_formula_unit": 9.16, "static_permittivity_tensor": [[4.94, 0, 0], [0, 4.94, 0], [0, 0, 5.45]], "electronic_permittivity_tensor": [[3.41, 0, 0], [0, 3.41, 0], [0, 0, 3.48]], "born_charges_e": [{"site": "Zn", "mean": 1.93, "tensor": [[1.82, 0.13, 0], [-0.24, 1.95, 0.1], [-0.17, 0.15, 2.02]]}, {"site": "Br1", "mean": -0.94, "tensor": [[-1.05, 0.58, 0], [0.43, -0.86, 0], [0, 0, -0.89]]}, {"site": "Br2", "mean": -1.02, "tensor": [[-0.82, 0, 0], [0, -1.13, -0.68], [0, -0.7, -1.12]]}, {"site": "Br3", "mean": -0.95, "tensor": [[-0.96, 0.04, -0.52], [-0.09, -0.88, -0.06], [-0.57, -0.02, -1.01]]}], "infrared_active_frequencies_cm-1": [39, 43, 49, 50, 56, 59, 64, 69, 70, 74, 76, 84, 89, 92, 168, 178, 178, 194, 196, 205, 207, 213, 216, 224, 226, 227], "permittivity_that_each_adds": [0.03, 0.01, 0.0, 0.01, 0.02, 0.0, 0.2, 0.09, 0.0, 0.09, 0.03, 0.0, 0.01, 0.03, 0.01, 0.0, 0.0, 0.38, 0.4, 0.05, 0.0, 0.03, 0.0, 0.22, 0.05, 0.01], "other_optical_frequencies_cm-1": [32, 32, 39, 40, 41, 41, 44, 44, 44, 48, 49, 49, 51, 51, 52, 52, 56, 56, 58, 58, 60, 61, 61, 63, 63, 65, 70, 73, 73, 73, 76, 80, 81, 84, 86, 86, 92, 92, 97, 97, 100, 100, 159, 160, 161, 164, 164, 166, 168, 177, 177, 194, 196, 201, 203, 203, 204, 205, 206, 211, 211, 213, 215, 218, 219, 219, 219, 221, 223, 223, 224, 224, 225, 233, 233, 234, 234, 236], "highest_polar_longitudinal_frequency_cm-1": 243}, "measured": ["Measured: refractive index 1.818 (at 589 nm)."], "structure": {"origin_choice": 2, "cell": {"a": 11.204, "c": 21.837}, "sites": [["Zn", "32g", 0.1159, 0.1244, 0.3128], ["Br", "16d", 0, 0.25, 0.0042], ["Br", "16e", 0.2429, 0, 0.25], ["Br", "32g", 0.0082, -0.0015, 0.8755]], "relaxed_in": "r²SCAN+rVV10", "starting_structure": "a measured one from the Crystallography Open Database"}, "ground_state": {"method": "r²SCAN+rVV10", "program": "dft", "energy_above_hull_meV_per_atom": 0, "magnetic_order": "none"}, "notes_on_the_results": {"notes": ["Of the 1.68 that the ions add to the mean permittivity, 0.40 comes from the vibration at 196 cm⁻¹ (kinetic energy 51% Br and 49% Zn), 0.38 from that at 194 cm⁻¹ (50% Br and 50% Zn) and 0.22 from that at 224 cm⁻¹ (56% Zn and 44% Br). The lowest vibration that adds 0.1 or more is at 64 cm⁻¹ (75% Br and 25% Zn), and adds 0.20. The polar vibrations' mean frequency, weighted by what each adds and taken over inverse squares, is 114 cm⁻¹. That leaves out those under 64 cm⁻¹, which together add only 0.07.", "The lowest optical vibration's kinetic energy is 67% Br and 33% Zn, and the highest one's 60% Zn and 40% Br.", "The structure's symmetry forbids piezoelectricity."]}, "run_times": {"this_property": ["r²SCAN+rVV10 finite-difference Γ-point phonons with their ground state (48 atoms, 2×2×2 k-mesh): 3.8 min on 16 vCPUs (Intel Xeon).", "r²SCAN DFPT permittivity and Born charges with their ground state (48 atoms, 2×2×2 k-mesh, further k-points of its own for the field's response): 49 s on 16 vCPUs (AMD EPYC).", "Together these used 74 vCPU-minutes."]}}